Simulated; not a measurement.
{"formula": "WB4", "space_group": "P6_3/mmc", "property": "a first look at the mean thermal expansion and, from orthorhombic up, each axis's", "method": {"name": "quasi-harmonic phonons in a learned potential, starting from the crystal as relaxed in r²SCAN", "program": "the learned potential PET-OMAD", "settings": {"potential": "PET-OMAD"}, "run_in": "PET-OMAD", "by_quantity": ["bulk modulus: PET-OMAD, Reuss's bound at 300 K, on a structure that the potential relaxed and DFT didn't", "Grüneisen parameter: PET-OMAD, quasi-harmonic to first order, on a structure that the potential relaxed and DFT didn't, at 300 K", "heat capacity: PET-OMAD, quasi-harmonic to first order, at constant pressure, on a structure that the potential relaxed and DFT didn't, at 300 K", "linear thermal expansion: PET-OMAD, quasi-harmonic to first order, on a structure that the potential relaxed and DFT didn't, at 300 K; a mean over directions", "mean linear thermal expansion: PET-OMAD, quasi-harmonic to first order, on a structure that the potential relaxed and DFT didn't; a mean over directions"], "in_general": "The potential, not DFT, relaxes the crystal, whose phonons are calculated with it pulled and pushed. Grüneisen's relation gives the expansion, at the volume of 0 K. A potential's phonons can change erratically with strain. Which axis expands most is often wrong. The potential gives the forces and stresses. Our own scripts relax the crystal and take its compliance and force constants by finite differences, phonopy interpolates those, and the scripts sum over the modes.", "caveats": ["The phonons are on a dense mesh, with the crystal pulled and pushed a little. The axes are those of its cell in P6_3/mmc, with a = 2.94 and c = 10.95 Å. The values along them are very unsure: the length of our pulls alone can part two equivalent directions by 10 × 10⁻⁶/K, as it did when hcp Zr was treated as orthorhombic.", "In our test PET-OMAD ranked the axes rightly for only 11 of 22 crystals. It leaves out electrons, spins, defects, melting and other changes of phase, and any anharmonicity beyond the modes' shift with strain.", "This first-order formula was chosen here over the full quasi-harmonic one because it matched measured expansions better, and this crystal may have been among those compared.", "Two compounds called WB₄ have this group. This is the stoichiometric one, made under high pressure, and a model of the usual one, which is about WB₄.₂, is calculated apart."]}, "notes": ["Thermal expansion, quasi-harmonic to first order, in the learned potential PET-OMAD, which learned PBEsol. The potential itself relaxed the crystal, to 8.18 Å³ per atom, and every value here is for that structure, which DFT didn't relax. The phonons are on a dense mesh, with the crystal pulled and pushed a little. The axes are those of its cell in P6_3/mmc, with a = 2.94 and c = 10.95 Å. The values along them are very unsure: the length of our pulls alone can part two equivalent directions by 10 × 10⁻⁶/K, as it did when hcp Zr was treated as orthorhombic. In our test PET-OMAD ranked the axes rightly for only 11 of 22 crystals. It leaves out electrons, spins, defects, melting and other changes of phase, and any anharmonicity beyond the modes' shift with strain."], "structure": {"cell": {"a": 2.951, "c": 10.953}, "sites": [["W", "2c", "1/3", "2/3", 0.25], ["B", "4f", "1/3", "2/3", 0.0458], ["B", "4f", "1/3", "2/3", 0.6112]], "relaxed_in": "r²SCAN", "starting_structure": "a calculated one from the Open Quantum Materials Database"}, "values": {"mean_linear_thermal_expansion_at_300_K_by_a_learned_potential_in_10⁻⁶/K": 5.9, "mean_linear_thermal_expansion_from_300_to_1000_K_by_a_learned_potential_in_10⁻⁶/K": 8.3, "mean_Grüneisen_parameter_at_300_K_by_a_learned_potential": 1.46, "thermal_pressure_coefficient_at_300_K_by_a_learned_potential_in_MPa/K": 4.45, "Reuss_bulk_modulus_at_300_K_by_a_learned_potential_in_GPa": "247.0 (and 259.6 at 0 K without vibrations)", "heat_capacity_at_constant_pressure_at_300_K_by_a_learned_potential_in_J/(K·mol_of_atoms)": 15.3, "thermal_expansion_along_a_at_300_K_by_a_learned_potential_in_10⁻⁶/K": 7.4, "thermal_expansion_along_b_at_300_K_by_a_learned_potential_in_10⁻⁶/K": 7.4, "thermal_expansion_along_c_at_300_K_by_a_learned_potential_in_10⁻⁶/K": 3.0}, "notes_on_the_results": {"notes": ["At 300 K the mean linear coefficient is 5.9 × 10⁻⁶/K: 7.4 across c and 3.0 along c. The mean coefficient is 1.5 at 100 K, 3.9 at 200 K, 7.2 at 400 K, 8.0 at 500 K, 8.7 at 700 K, 9.2 at 1000 K and 9.4 at 1300 K, and averages 8.3 from 300 to 1000 K. The modes and the stiffness are kept as at 0 K, so a real crystal's coefficient usually rises further when hot.", "At 300 K the coefficient is the mean Grüneisen parameter, 1.46, times the heat capacity, 3.05 J/(K cm³), over three times the bulk modulus, 249.4 GPa by Reuss's bound, all at the volume that zero-point motion gives at 0 K. The first two multiply to the thermal pressure coefficient, by which the pressure rises at fixed volume: 4.45 MPa/K.", "The lowest third of the modes, at 261 cm⁻¹ on average and with 59% of their kinetic energy on W, have a Grüneisen parameter of 1.45, and add 2.8 × 10⁻⁶/K to the mean coefficient. For the middle third (549 cm⁻¹, 99% on B) those are 1.41 and 1.8, and for the highest (747 cm⁻¹, 100% on B) 1.55 and 1.3.", "If the cell were held, the thermal pressure would grow by 4.45 across c and 4.42 along c, in MPa/K. The compliances that turn that into strain, at the volume of 0 K, are S₁₁ + S₁₂ = 1.99, S₁₃ = −0.33 and S₃₃ = 1.33 per TPa.", "Zero-point motion changes the static crystal's volume by +1.07%, and warming to 300 K by a further +0.25%. That takes the bulk modulus from the static crystal's 259.6 GPa to 247.0. The heat capacity at 300 K is 15.2 J/(K·mol of atoms) at constant volume, and 15.3 at constant pressure."]}, "run_times": {"this_calculation": ["The learned potential PET-OMAD, relaxation (10 atoms): 8 s on 4 vCPUs (AMD EPYC).", "The learned potential PET-OMAD, relaxation, and quasi-harmonic phonons in supercells (10-atom unit cell): 2.5 min on 4 vCPUs (AMD EPYC).", "Together these used 10 vCPU-minutes."]}}